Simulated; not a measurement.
{"formula": "Cs2Cu2MgBr6", "space_group": "C2/m", "property": "effective masses", "method": {"name": "r²SCAN+rVV10 without spin–orbit coupling or phonons, as the bare bands' conductivity masses, averaged over each edge's carriers at 300 K", "program": "The DFT code and BoltzTraP2 26.3.1"}, "notes": ["A carrier's mass is the harmonic mean over directions.", "The distance to the next band is the least at one k-point, among the states within 0.1 eV of the edge.", "Values are capped at 50 mₑ. A heavier mass is only rough, and the interpolation's noise can make it far too light.", "The remaining notes are on the crystal's structure and ground state.", "r²SCAN binds monovalent Cu in halides too weakly against divalent Cu and the metal, by 0.3 to 0.5 eV for each Cu atom in our tests against measurement. So it makes the real CuCl, CuBr and CuI unstable, and halides with less Cu too stable.", "r²SCAN+rVV10 puts Cu's and Ag's filled d levels too high, so such a compound's gap is typically 1 to 2 eV too narrow, and can close."], "caution": "Some of these results are doubtful; see the notes after them.", "structure": {"cell": {"a": 13.339, "b": 7.693, "c": 7.796, "beta": 124.33}, "sites": [["Cs", "4i", 0.2449, 0, 0.7353], ["Cu", "4i", 0.432, 0, 0.2942], ["Mg", "2a", 0, 0, 0], ["Br", "4i", 0.2422, 0, 0.2505], ["Br", "8j", 0.0081, 0.2367, 0.2574]], "relaxed_in": "r²SCAN+rVV10", "starting_structure": "a calculated one from the Alexandria database"}, "values": {"electron_mass_mₑ": 0.29, "electron_masses_by_direction_mₑ": {"along b": 0.26, "along a": 0.26, "normal to the ab plane": 0.37}, "electron_density_of_states_mass_mₑ": 0.29, "effective_density_of_conduction_states_at_300_K_per_cm3": 3.8e+18, "conduction_bottom_at": "Γ", "distance_to_the_next_conduction_band_eV": 1.96, "hole_mass_mₑ": 4.2, "hole_masses_by_direction_mₑ": {"along b": 2.9, "along a": 2.9, "normal to the ab plane": "over 50"}, "hole_density_of_states_mass_mₑ": 12, "effective_density_of_valence_states_at_300_K_per_cm3": 1e+21, "valence_top_at": "Γ", "distance_to_the_next_valence_band_eV": 0.0}, "ground_state": {"method": "r²SCAN+rVV10", "program": "dft", "energy_above_hull_meV_per_atom": 48, "magnetic_order": "none"}, "notes_on_the_results": {"notes": ["Holes, whose edge lies at Γ: 2.85 mₑ along b, 2.88 along a and 65 normal to the ab plane, with a harmonic mean of 4.21. Their density-of-states mass, with all bands and valleys, is 11.9 mₑ. At the edge's own wavevector, the next band lies 0.01 eV lower. Among the states within 0.1 eV of the edge, that vertical distance falls to zero.", "The gap of these bands, 1.63 eV, is well under HSE06's with spin–orbit coupling, 2.77, so a light band's mass is probably too light.", "The remaining notes are on the crystal's structure and ground state.", "The crystal's relaxation moved far from the starting structure.", "The crystal's structure is within 0.1 Å of space group R-3m."], "on_the_method": {"known_error": "We have no test on bands as narrow as its holes', whose masses depend strongly on the functional, and whose real carriers often hop as small polarons."}}, "run_times": {"this_property": ["r²SCAN+rVV10 single point with band energies, 6 runs (11 atoms, 3×3×3 k-mesh): from 9 s (bands at 74 k-points) to 34 s (bands at 288 k-points) on 16 vCPUs (Intel Xeon), summing to 1.8 min.", "r²SCAN+rVV10 single point with band energies (11 atoms, 3×3×3 k-mesh, bands at 1 k-point): 11 s on 4 vCPUs (Intel Xeon).", "BoltzTraP2, band interpolation and Boltzmann transport (11 atoms, 6 bands, 636 irreducible k-points): 40 s on 4 vCPUs (Intel Xeon).", "Together these used 33 vCPU-minutes."]}}